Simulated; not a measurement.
{"formula": "LaFeGeSi", "space_group": "P2_1/m", "property": "magnetic ordering temperature, exchange couplings and magnons", "method": {"name": "r²SCAN linear response, with a classical Monte Carlo", "program": "The DFT code and UppASD 6.0.2"}, "notes": ["The spins are turned slightly, with all the electrons free to relax, and the energy is mapped on E = −Σ J e·e over pairs of unit vectors, so a positive J favours parallel spins.", "The model leaves out anisotropy, which can hold a collinear order against a small gain.", "The Curie–Weiss temperature is much rougher than an ordering temperature, and can have the wrong sign where couplings compete.", "A coupling's neighbours are the number of such pairs that an atom of its first site has, on average.", "The remaining notes are on the crystal's structure and ground state.", "r²SCAN puts the magnetic metals Cr, Fe and Co too low in energy beside many of their compounds, so one that has been made can seem unstable, most of all where that element is among its competing phases.", "A non-collinear magnetic order, of which none was calculated, may be lower.", "r²SCAN can give a metal moments that are too large, or that the real one lacks, and can choose the wrong order."], "caution": "Some of these results are doubtful; see the notes after them.", "values": {"neel_temperature_K": null, "mean_field_temperature_K": null, "curie_weiss_temperature_K": -660, "model_keeps_the_order": false, "magnon_bandwidth_meV": null, "mean_spins_with_what_they_induce_μB": {"Fe": 1.77}, "chief_couplings": [{"pair": "Fe–Fe", "distance_Å": 3.08, "neighbours": 1, "spins": "opposed", "J_meV": -14.4}, {"pair": "Fe–Fe", "distance_Å": 3.08, "neighbours": 1, "spins": "parallel", "J_meV": -4.2}, {"pair": "Fe–Fe", "distance_Å": 4.02, "neighbours": 2, "spins": "half opposed", "J_meV": -31.4}, {"pair": "Fe–Fe", "distance_Å": 4.15, "neighbours": 2, "spins": "opposed", "J_meV": -30.6}, {"pair": "Fe–Fe", "distance_Å": 4.45, "neighbours": 2, "spins": "opposed", "J_meV": -22.4}, {"pair": "Fe–Fe", "distance_Å": 6.09, "neighbours": 2, "spins": "parallel", "J_meV": -4.9}, {"pair": "Fe–Fe", "distance_Å": 6.09, "neighbours": 2, "spins": "parallel", "J_meV": 1.7}, {"pair": "Fe–Fe", "distance_Å": 6.63, "neighbours": 1, "spins": "parallel", "J_meV": -4.3}, {"pair": "Fe–Fe", "distance_Å": 6.63, "neighbours": 1, "spins": "opposed", "J_meV": 1.7}, {"pair": "Fe–Fe", "distance_Å": 7.12, "neighbours": 1, "spins": "parallel", "J_meV": 6.5}, {"pair": "Fe–Fe", "distance_Å": 7.12, "neighbours": 1, "spins": "opposed", "J_meV": 3.8}, {"pair": "Fe–Fe", "distance_Å": 8.49, "neighbours": 2, "spins": "parallel", "J_meV": 2.6}]}, "structure": {"cell": {"a": 4.454, "b": 4.151, "c": 8.487, "beta": 103.52}, "sites": [["La", "2e", 0.1091, 0.25, 0.2083], ["Fe", "2e", 0.3813, 0.25, 0.6052], ["Ge", "2e", 0.446, 0.25, 0.902], ["Si", "2e", 0.8263, 0.25, 0.5044]], "relaxed_in": "r²SCAN", "starting_structure": "a calculated one from the Open Quantum Materials Database"}, "ground_state": {"method": "r²SCAN", "program": "dft", "energy_above_hull_meV_per_atom": 15, "magnetic_order": "antiferromagnetic"}, "notes_on_the_results": {"notes": ["In this calculation it is a metal.", "All of one atom's couplings add up to: Fe +119 meV. In such a sum each counts as positive where it favours this order. The model fades them out between 12 and 24 Å, and each sum is of the faded ones, though the chief couplings are given whole. Pairs that the crystal's symmetry relates have different couplings in this order, which no Heisenberg model on a rigid lattice would give. One cause may be that the order strains the cell, so that the pairs' lengths differ from those listed by up to 0.05 Å. The couplings are therefore averaged, and then add up to: Fe +110 meV. In the model, parallel spins lie 140 meV per spin above this order, with the structure held.", "Cooled in UppASD, the model ends in a spiral or canted state, 4.3 meV per spin below this order. That gain is 7.2% of the cooled state's energy. In that state the Fe–Fe pairs at 4.02 Å that are parallel in this order have a mean cosine of −0.26, and the Fe–Fe pairs at 4.02 Å that are opposed in this order have a mean cosine of −0.24. That is for the averaged couplings. With those that were calculated, a small turn lowers this order's energy.", "In a classical Monte Carlo (UppASD) the cooled state orders at 227 K, against 459 K in mean field. Since that state isn't the collinear order that was calculated, neither of its temperatures is given as a value. Couplings from small turns may not hold so far from the calculated order, so they suggest only that turning some spins would lower it.", "The response is on a k-mesh of 320 points, with a smearing of 0.1 eV.", "A metal's distant couplings converge slowly. In our test on 142 metals of up to 16 atoms, by the force theorem, a k-mesh 1.5 times as fine, with the couplings faded out by 36 Å, changed the mean-field temperature by a median 1%. It changed those stiffnesses and magnon speeds that we would give as values by a median 3%, and one in ten by over 14%, and it reversed the order's stability against small turns in 9 of the metals.", "The remaining notes are on the crystal's structure and ground state.", "In its magnetic order, a distortion strains the crystal by up to 0.2% and shifts atoms by up to 0.03 Å, which is averaged out in the structure that is given."]}, "run_times": {"this_property": ["r²SCAN single point (16 atoms, 60 k-points, spin-polarised, light settings): 11 s on 16 vCPUs (AMD EPYC).", "r²SCAN single point with exchange couplings (16 atoms, 320 k-points, spin-polarised): 19 min on 16 vCPUs (Intel Xeon).", "UppASD, classical Heisenberg Monte Carlo temperature scan with the model's ground state (4 spins and 1,504 couplings per cell, supercells of some thousands of spins): 24 min on 2 vCPUs (AMD EPYC).", "Together these used 6.0 vCPU-hours."]}}